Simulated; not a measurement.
{"formula": "Ca6AgAu3", "space_group": "P2_1/m", "property": "Mössbauer parameters", "of": {"nucleus": "197Au"}, "method": {"name": "r²SCAN", "program": "dft", "known_error": "Those of linear gold(I) were 11 to 38% too small, and those of square-planar gold(III) up to 1.9 mm/s off, most of all where the measured one is near zero."}, "notes": ["Spin–orbit coupling is left out, which can move the gradients at and beside Au. In our tests it moved some heavy elements' by next to nothing, and Bi's in Bi₂Se₃ by over half.", "Where the asymmetry is near 1, the signs and Vzz's axis say little.", "The line was fitted to shifts from −1.47 to +2.45 mm/s, so one outside that range may be further off."], "values": {"sites": {"Au1": {"isomer_shift_mm_per_s": null, "quadrupole_splitting_mm_per_s": -1.38, "Vzz_1e21_V_per_m2": -12.8, "asymmetry": 0.28, "Vzz_axis": "at 87° to its shortest bond (to Ca)"}, "Au2": {"isomer_shift_mm_per_s": null, "quadrupole_splitting_mm_per_s": -2.52, "Vzz_1e21_V_per_m2": -21.2, "asymmetry": 0.88, "Vzz_axis": "at 83° to its shortest bond (to Ca)"}, "Au3": {"isomer_shift_mm_per_s": null, "quadrupole_splitting_mm_per_s": -1.17, "Vzz_1e21_V_per_m2": -11.1, "asymmetry": 0.01, "Vzz_axis": "towards a neighbouring Ca"}}}, "structure": {"cell": {"a": 11.025, "b": 4.327, "c": 13.031, "beta": 110.12}, "sites": [["Ca", "2e", 0.0241, 0.25, 0.3877], ["Ca", "2e", 0.0762, 0.25, 0.909], ["Ca", "2e", 0.3925, 0.25, 0.568], ["Ca", "2e", 0.6566, 0.25, 0.9027], ["Ca", "2e", 0.6627, 0.25, 0.204], ["Ca", "2e", 0.7553, 0.25, 0.6786], ["Ag", "2e", 0.4223, 0.25, 0.2908], ["Au", "2e", 0.1368, 0.25, 0.1597], ["Au", "2e", 0.3988, 0.25, 0.9633], ["Au", "2e", 0.8041, 0.25, 0.4659]], "relaxed_in": "r²SCAN", "starting_structure": "a calculated one from the Alexandria database"}, "ground_state": {"method": "r²SCAN", "program": "dft", "energy_above_hull_meV_per_atom": 74, "magnetic_order": "none"}, "notes_on_the_results": {"notes": ["The parameters are for atoms at rest. Velocities are for the γ ray of 77.3 keV. The splitting has the sign of eQVzz, for the ground level's tabulated quadrupole moment Q of +547 mb (Stone, IAEA, INDC(NDS)-0833, 2021). A site's number counts its element's sites in the structure's order.", "At Au1 the isomer shift comes out as +6.71 mm/s.", "At Au2 the isomer shift comes out as +6.76 mm/s.", "At Au3 the isomer shift comes out as +7.96 mm/s.", "By Löwdin's projections in the DFT code, Au1's d orbitals hold 9.70 electrons, and dxy + dx²−y² − (dxz + dyz)/2 − dz² is −0.01, with z along the axis of Vzz; Au2's d orbitals hold 9.70 electrons, and dxy + dx²−y² − (dxz + dyz)/2 − dz² is −0.01, with z along the axis of Vzz; Au3's d orbitals hold 9.69 electrons, and dxy + dx²−y² − (dxz + dyz)/2 − dz² is +0.01, with z along the axis of Vzz. These counts move charge from anions to cations, so they compare only between sites with like neighbours, and to about 0.03 electron. A positive imbalance makes Vzz more positive, but uneven p orbitals, which aren't counted, often outweigh it.", "The isomer shift is against a source in Pt, from the density at the nucleus by a straight line that is fitted to the measured shifts of 12 sites. It misses those by nearly a fifth of their range, so the shift isn't given as a value."]}, "run_times": {"this_property": ["r²SCAN single point with electric field gradients (20 atoms, 320 k-points): 1.7 min on 16 vCPUs (Intel Xeon).", "r²SCAN single point with electric field gradients on a coarser k-mesh as a check (20 atoms, 160 k-points): 4.2 min on 4 vCPUs (Intel Xeon).", "r²SCAN single point (20 atoms, 160 k-points): 76 s on 16 vCPUs (Intel Xeon).", "Together these used 64 vCPU-minutes."]}}